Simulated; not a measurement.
{"material": "amorphous Al₂Sr₂O₅ on GaN", "family": "amorphous insulators on GaN and silicon carbide", "design": {"channel": "GaN", "host": "Al", "guest": "Sr", "share": 0.5, "nitrogen": 0}, "what": "one periodic stack of amorphous Al₂Sr₂O₅ and GaN(0001), with two interfaces", "formula": "Al26Ga120Sr26H18N120O74", "method": "Quenched from the melt with the learned potential PET-MAD, and partly relaxed in r²SCAN with the channel's inner planes held. The barriers use this stack's line-up, HSE06 edges for the channel, and dielectric-dependent PBE0 edges for the vibrating glass. The channel is two mirrored halves, whose backs are capped with hydrogen and face each other across a gap.", "check_against_measurements": {"summary": "Barriers for holes were compared with 18 photoemission values from three groups, mostly of simple oxides on GaN. A change of insulator within one group's values was 0.63 eV off, against 1.03 eV for predicting no change, but among the metal oxides alone it was hardly better than predicting no change. Barriers for electrons failed the same check (1.6 eV off, no better than no change), and oxynitrides, the interface's own dipole and the other properties are unchecked.", "properties": {"barrier for holes": {"bar": "missed, with an error in a change of 0.63 eV, where 0.5 was allowed and predicting no change gives 1.03", "least_change_taken_as_resolved": "0.65 eV"}}, "failed": {"barrier for electrons": "an error in a change of 1.63 eV, against a bar of 0.50 and 1.60 for predicting no change"}}, "known_limit": "Against 12 measured cases on GaN and SiC, ten of this method's conduction edges were within about 0.8 eV, as often high as low. MgO's was about 3 eV too low, and that of an oxide of Al and Ti 1.5 eV too high. So a change in the barrier for electrons between insulators was no better than predicting none.", "caveats": ["By our own rule, a cell is partly crystallised if its cations' strongest Bragg peak is over half a perfect crystal's. Glassy ones have 0.15 to 0.4 of it, and some lie between.", "The hybrid's gaps of these glasses can miss those of real films by about 2 eV either way. Silica's is 9.9 eV against a measured 8.9 (Afanas'ev and Stesmans, 2000), and MgO's barriers on GaN are 2.3 eV for holes and 0.1 for electrons, against a measured 1.2 and 2.8 (Supardan and colleagues, 2019)."], "against_photoemission": "This very pair wasn't compared. In the check's Al₂O₃ on GaN, the insulator's conduction edge over the channel's valence edge is 0.13 eV above the median of 3 series of measurements (whose values span 0.8 eV), and the barrier for holes is within 0.1 eV of the median of 2 series of measurements (whose values span 0.8 eV). In the check's Al₀.₆₄Ti₀.₃₆O₁.₆₈ on GaN, the insulator's conduction edge over the channel's valence edge is 1.55 eV above one group's measured value, and the barrier for holes is 0.66 eV above one group's measured value. This design may miss by another amount.", "quench_ps": 13.8, "partly_crystallised": false, "strongest_bragg_peak_of_the_cations": 0.155, "barriers_ev": {"electrons": 1.663, "holes": 1.327}, "r2scan_gap_at_one_k_point_ev": 1.988, "largest_force_left_ev_angstrom": 0.039, "structure_from_learned_potential": {"lattice_angstrom": [[9.567, 5.524, 0.0], [-9.567, 5.524, 0.0], [0.0, 0.0, 48.372]], "sites_fractional": [["Ga", 0.0034, 0.5007, 0.5798], ["Ga", 0.1711, 0.8394, 0.5781], ["Ga", 0.0042, 0.0102, 0.5817], ["Ga", 0.1704, 0.3384, 0.5813], ["Ga", 0.335, 0.668, 0.5826], ["Ga", 0.3346, 0.1715, 0.5822], ["Ga", 0.502, 0.5024, 0.5787], ["Ga", 0.6726, 0.8309, 0.5794], ["Ga", 0.5017, 0.0034, 0.5711], ["Ga", 0.6704, 0.3408, 0.5814], ["Ga", 0.8397, 0.6705, 0.5809], ["Ga", 0.8361, 0.1701, 0.58], ["N", 0.1729, 0.6706, 0.5667], ["N", 0.3367, 0.0077, 0.5662], ["N", 0.1719, 0.172, 0.5672], ["N", 0.3358, 0.5046, 0.567], ["N", 0.503, 0.8352, 0.5672], ["N", 0.5009, 0.3345, 0.5669], ["N", 0.6718, 0.6654, 0.5662], ["N", 0.8338, 0.0015, 0.5668], ["N", 0.6693, 0.1723, 0.5671], ["N", 0.8366, 0.5022, 0.5668], ["N", 0.0032, 0.8419, 0.567], ["N", 0.002, 0.335, 0.5664], ["Ga", 0.1677, 0.6664, 0.5266], ["Ga", 0.3313, 0.0014, 0.5252], ["Ga", 0.1672, 0.1674, 0.527], ["Ga", 0.3329, 0.5, 0.5267], ["Ga", 0.4998, 0.8305, 0.5258], ["Ga", 0.4998, 0.333, 0.5268], ["Ga", 0.6678, 0.6658, 0.5261], ["Ga", 0.8341, 0.0002, 0.5266], ["Ga", 0.67, 0.1704, 0.5256], ["Ga", 0.834, 0.5007, 0.5267], ["Ga", 0.9993, 0.8346, 0.5267], ["Ga", 0.001, 0.3341, 0.5265], ["N", 0.0, 0.5, 0.5131], ["N", 0.1667, 0.8333, 0.5131], ["N", 0.0, 0.0, 0.5131], ["N", 0.1667, 0.3333, 0.5131], ["N", 0.3333, 0.6667, 0.5131], ["N", 0.3333, 0.1667, 0.5131], ["N", 0.5, 0.5, 0.5131], ["N", 0.6667, 0.8333, 0.5131], ["N", 0.5, 0.0, 0.5131], ["N", 0.6667, 0.3333, 0.5131], ["N", 0.8333, 0.6667, 0.5131], ["N", 0.8333, 0.1667, 0.5131], ["Ga", 0.0, 0.5, 0.4727], ["Ga", 0.1667, 0.8333, 0.4727], ["Ga", 0.0, 0.0, 0.4727], ["Ga", 0.1667, 0.3333, 0.4727], ["Ga", 0.3333, 0.6667, 0.4727], ["Ga", 0.3333, 0.1667, 0.4727], ["Ga", 0.5, 0.5, 0.4727], ["Ga", 0.6667, 0.8333, 0.4727], ["Ga", 0.5, 0.0, 0.4727], ["Ga", 0.6667, 0.3333, 0.4727], ["Ga", 0.8333, 0.6667, 0.4727], ["Ga", 0.8333, 0.1667, 0.4727], ["N", 0.1667, 0.6667, 0.4594], ["N", 0.3333, 1.0, 0.4594], ["N", 0.1667, 0.1667, 0.4594], ["N", 0.3333, 0.5, 0.4594], ["N", 0.5, 0.8333, 0.4594], ["N", 0.5, 0.3333, 0.4594], ["N", 0.6667, 0.6667, 0.4594], ["N", 0.8333, 1.0, 0.4594], ["N", 0.6667, 0.1667, 0.4594], ["N", 0.8333, 0.5, 0.4594], ["N", 0.0, 0.8333, 0.4594], ["N", 1.0, 0.3333, 0.4594], ["Ga", 0.1667, 0.6667, 0.419], ["Ga", 0.3333, 1.0, 0.419], ["Ga", 0.1667, 0.1667, 0.419], ["Ga", 0.3333, 0.5, 0.419], ["Ga", 0.5, 0.8333, 0.419], ["Ga", 0.5, 0.3333, 0.419], ["Ga", 0.6667, 0.6667, 0.419], ["Ga", 0.8333, 1.0, 0.419], ["Ga", 0.6667, 0.1667, 0.419], ["Ga", 0.8333, 0.5, 0.419], ["Ga", 0.0, 0.8333, 0.419], ["Ga", 1.0, 0.3333, 0.419], ["N", 0.0, 0.5, 0.4057], ["N", 0.1667, 0.8333, 0.4057], ["N", 0.0, 0.0, 0.4057], ["N", 0.1667, 0.3333, 0.4057], ["N", 0.3333, 0.6667, 0.4057], ["N", 0.3333, 0.1667, 0.4057], ["N", 0.5, 0.5, 0.4057], ["N", 0.6667, 0.8333, 0.4057], ["N", 0.5, 0.0, 0.4057], ["N", 0.6667, 0.3333, 0.4057], ["N", 0.8333, 0.6667, 0.4057], ["N", 0.8333, 0.1667, 0.4057], ["Ga", 0.0, 0.5, 0.3653], ["Ga", 0.1667, 0.8333, 0.3653], ["Ga", 0.0, 0.0, 0.3653], ["Ga", 0.1667, 0.3333, 0.3653], ["Ga", 0.3333, 0.6667, 0.3653], ["Ga", 0.3333, 0.1667, 0.3653], ["Ga", 0.5, 0.5, 0.3653], ["Ga", 0.6667, 0.8333, 0.3653], ["Ga", 0.5, 0.0, 0.3653], ["Ga", 0.6667, 0.3333, 0.3653], ["Ga", 0.8333, 0.6667, 0.3653], ["Ga", 0.8333, 0.1667, 0.3653], ["N", 0.1667, 0.6667, 0.352], ["N", 0.3333, 1.0, 0.352], ["N", 0.1667, 0.1667, 0.352], ["N", 0.3333, 0.5, 0.352], ["N", 0.5, 0.8333, 0.352], ["N", 0.5, 0.3333, 0.352], ["N", 0.6667, 0.6667, 0.352], ["N", 0.8333, 1.0, 0.352], ["N", 0.6667, 0.1667, 0.352], ["N", 0.8333, 0.5, 0.352], ["N", 0.0, 0.8333, 0.352], ["N", 1.0, 0.3333, 0.352], ["H", 0.3333, 1.0, 0.331], ["H", 0.1667, 0.1667, 0.331], ["H", 0.3333, 0.5, 0.331], ["H", 0.5, 0.8333, 0.331], ["H", 0.6667, 0.6667, 0.331], ["H", 0.6667, 0.1667, 0.331], ["H", 0.8333, 0.5, 0.331], ["H", 0.0, 0.8333, 0.331], ["H", 1.0, 0.3333, 0.331], ["Ga", 0.9968, 0.497, 0.9997], ["Ga", 0.1629, 0.8361, 0.0008], ["Ga", 0.9931, 0.994, 0.9998], ["Ga", 0.1635, 0.3303, 0.0003], ["Ga", 0.3274, 0.6662, 0.9987], ["Ga", 0.3297, 0.1672, 0.0017], ["Ga", 0.4975, 0.5015, 0.0012], ["Ga", 0.6612, 0.8306, 0.0014], ["Ga", 0.4956, 0.9999, 0.9999], ["Ga", 0.6617, 0.329, 0.0013], ["Ga", 0.8325, 0.6636, 0.9979], ["Ga", 0.8295, 0.1644, 0.0009], ["N", 0.1626, 0.6665, 0.0123], ["N", 0.3309, 0.0017, 0.0142], ["N", 0.1603, 0.1617, 0.0133], ["N", 0.3294, 0.5002, 0.0134], ["N", 0.4949, 0.8322, 0.0129], ["N", 0.4964, 0.3344, 0.0135], ["N", 0.6664, 0.6655, 0.0125], ["N", 0.8276, 0.9964, 0.0139], ["N", 0.6629, 0.1633, 0.0139], ["N", 0.8308, 0.4978, 0.0135], ["N", 0.9935, 0.829, 0.0133], ["N", 0.998, 0.3315, 0.013], ["Ga", 0.1664, 0.6665, 0.0532], ["Ga", 0.3333, 0.0002, 0.0541], ["Ga", 0.1655, 0.1657, 0.0537], ["Ga", 0.3327, 0.5004, 0.0536], ["Ga", 0.4991, 0.8333, 0.0535], ["Ga", 0.4998, 0.3336, 0.054], ["Ga", 0.6677, 0.6666, 0.0535], ["Ga", 0.833, 0.9997, 0.0539], ["Ga", 0.6662, 0.1659, 0.0539], ["Ga", 0.8336, 0.5004, 0.0535], ["Ga", 0.9988, 0.8325, 0.0535], ["Ga", 0.9999, 0.3334, 0.0536], ["N", 0.0, 0.5, 0.0669], ["N", 0.1667, 0.8333, 0.0669], ["N", 0.0, 0.0, 0.0669], ["N", 0.1667, 0.3333, 0.0669], ["N", 0.3333, 0.6667, 0.0669], ["N", 0.3333, 0.1667, 0.0669], ["N", 0.5, 0.5, 0.0669], ["N", 0.6667, 0.8333, 0.0669], ["N", 0.5, 0.0, 0.0669], ["N", 0.6667, 0.3333, 0.0669], ["N", 0.8333, 0.6667, 0.0669], ["N", 0.8333, 0.1667, 0.0669], ["Ga", 0.0, 0.5, 0.1074], ["Ga", 0.1667, 0.8333, 0.1074], ["Ga", 0.0, 0.0, 0.1074], ["Ga", 0.1667, 0.3333, 0.1074], ["Ga", 0.3333, 0.6667, 0.1074], ["Ga", 0.3333, 0.1667, 0.1074], ["Ga", 0.5, 0.5, 0.1074], ["Ga", 0.6667, 0.8333, 0.1074], ["Ga", 0.5, 0.0, 0.1074], ["Ga", 0.6667, 0.3333, 0.1074], ["Ga", 0.8333, 0.6667, 0.1074], ["Ga", 0.8333, 0.1667, 0.1074], ["N", 0.1667, 0.6667, 0.1206], ["N", 0.3333, 1.0, 0.1206], ["N", 0.1667, 0.1667, 0.1206], ["N", 0.3333, 0.5, 0.1206], ["N", 0.5, 0.8333, 0.1206], ["N", 0.5, 0.3333, 0.1206], ["N", 0.6667, 0.6667, 0.1206], ["N", 0.8333, 1.0, 0.1206], ["N", 0.6667, 0.1667, 0.1206], ["N", 0.8333, 0.5, 0.1206], ["N", 0.0, 0.8333, 0.1206], ["N", 1.0, 0.3333, 0.1206], ["Ga", 0.1667, 0.6667, 0.1611], ["Ga", 0.3333, 1.0, 0.1611], ["Ga", 0.1667, 0.1667, 0.1611], ["Ga", 0.3333, 0.5, 0.1611], ["Ga", 0.5, 0.8333, 0.1611], ["Ga", 0.5, 0.3333, 0.1611], ["Ga", 0.6667, 0.6667, 0.1611], ["Ga", 0.8333, 1.0, 0.1611], ["Ga", 0.6667, 0.1667, 0.1611], ["Ga", 0.8333, 0.5, 0.1611], ["Ga", 0.0, 0.8333, 0.1611], ["Ga", 1.0, 0.3333, 0.1611], ["N", 0.0, 0.5, 0.1743], ["N", 0.1667, 0.8333, 0.1743], ["N", 0.0, 0.0, 0.1743], ["N", 0.1667, 0.3333, 0.1743], ["N", 0.3333, 0.6667, 0.1743], ["N", 0.3333, 0.1667, 0.1743], ["N", 0.5, 0.5, 0.1743], ["N", 0.6667, 0.8333, 0.1743], ["N", 0.5, 0.0, 0.1743], ["N", 0.6667, 0.3333, 0.1743], ["N", 0.8333, 0.6667, 0.1743], ["N", 0.8333, 0.1667, 0.1743], ["Ga", 0.0, 0.5, 0.2148], ["Ga", 0.1667, 0.8333, 0.2148], ["Ga", 0.0, 0.0, 0.2148], ["Ga", 0.1667, 0.3333, 0.2148], ["Ga", 0.3333, 0.6667, 0.2148], ["Ga", 0.3333, 0.1667, 0.2148], ["Ga", 0.5, 0.5, 0.2148], ["Ga", 0.6667, 0.8333, 0.2148], ["Ga", 0.5, 0.0, 0.2148], ["Ga", 0.6667, 0.3333, 0.2148], ["Ga", 0.8333, 0.6667, 0.2148], ["Ga", 0.8333, 0.1667, 0.2148], ["N", 0.1667, 0.6667, 0.228], ["N", 0.3333, 1.0, 0.228], ["N", 0.1667, 0.1667, 0.228], ["N", 0.3333, 0.5, 0.228], ["N", 0.5, 0.8333, 0.228], ["N", 0.5, 0.3333, 0.228], ["N", 0.6667, 0.6667, 0.228], ["N", 0.8333, 1.0, 0.228], ["N", 0.6667, 0.1667, 0.228], ["N", 0.8333, 0.5, 0.228], ["N", 0.0, 0.8333, 0.228], ["N", 1.0, 0.3333, 0.228], ["H", 0.3333, 1.0, 0.2491], ["H", 0.1667, 0.1667, 0.2491], ["H", 0.3333, 0.5, 0.2491], ["H", 0.5, 0.8333, 0.2491], ["H", 0.6667, 0.6667, 0.2491], ["H", 0.6667, 0.1667, 0.2491], ["H", 0.8333, 0.5, 0.2491], ["H", 0.0, 0.8333, 0.2491], ["H", 1.0, 0.3333, 0.2491], ["Al", 0.3379, 0.3397, 0.9498], ["Al", 0.247, 0.2624, 0.7868], ["O", 0.7857, 0.7394, 0.7623], ["O", 0.8234, 0.4088, 0.6991], ["O", 0.5509, 0.4715, 0.8788], ["O", 0.8328, 0.1712, 0.6178], ["O", 0.3374, 0.5388, 0.8657], ["O", 0.2406, 0.2378, 0.8263], ["Sr", 0.9615, 0.9348, 0.7945], ["O", 0.7578, 0.2286, 0.8405], ["Al", 0.9079, 0.2517, 0.8231], ["Al", 0.5885, 0.108, 0.8517], ["O", 0.0399, 0.0071, 0.8683], ["Sr", 0.6605, 0.1563, 0.9321], ["O", 0.7006, 0.2125, 0.7455], ["O", 0.4174, 0.9331, 0.7903], ["Sr", 0.629, 0.9727, 0.6383], ["O", 0.0381, 0.4201, 0.8361], ["O", 0.4978, 0.497, 0.618], ["O", 0.8327, 0.0202, 0.9157], ["Sr", 0.2411, 0.2475, 0.6675], ["Al", 0.4356, 0.8359, 0.817], ["O", 0.953, 0.9725, 0.9628], ["O", 0.5765, 0.1084, 0.887], ["O", 0.1868, 0.9821, 0.8265], ["O", 0.0202, 0.2542, 0.6664], ["O", 0.9981, 0.7203, 0.8448], ["Sr", 0.3033, 0.9738, 0.6573], ["O", 0.1217, 0.125, 0.7664], ["O", 0.6506, 0.8212, 0.9609], ["O", 0.0178, 0.5286, 0.6171], ["Al", 0.7608, 0.3853, 0.7324], ["O", 0.6569, 0.7949, 0.6164], ["O", 0.7659, 0.9793, 0.7683], ["O", 0.2741, 0.7662, 0.836], ["O", 0.8329, 0.6331, 0.96], ["Sr", 0.1609, 0.4094, 0.7316], ["Al", 0.9512, 0.8201, 0.8663], ["O", 0.6533, 0.3486, 0.6187], ["O", 0.1799, 0.8445, 0.6157], ["Sr", 0.9769, 0.025, 0.7193], ["Sr", 0.4264, 0.8099, 0.712], ["O", 0.0085, 0.0534, 0.6186], ["O", 0.7751, 0.7696, 0.8596], ["O", 0.3825, 0.2158, 0.7866], ["O", 0.6879, 0.8589, 0.7174], ["Sr", 0.5869, 0.584, 0.8323], ["O", 0.9655, 0.7748, 0.9005], ["O", 0.4792, 0.1694, 0.838], ["Al", 0.3269, 0.0168, 0.9503], ["O", 0.1514, 0.3396, 0.6186], ["O", 0.5076, 0.3679, 0.6664], ["O", 0.4745, 0.0146, 0.9625], ["Al", 0.5108, 0.6541, 0.6323], ["O", 0.0515, 0.6998, 0.6626], ["Sr", 0.052, 0.6811, 0.7118], ["Sr", 0.0735, 0.0137, 0.9191], ["O", 0.4799, 0.5078, 0.9616], ["Sr", 0.4272, 0.2123, 0.887], ["Al", 0.0939, 0.1627, 0.8499], ["Al", 0.38, 0.6131, 0.7777], ["O", 0.1817, 0.3226, 0.9625], ["O", 0.5292, 0.6931, 0.6682], ["Al", 0.8174, 0.4711, 0.9509], ["O", 0.9462, 0.1178, 0.8287], ["O", 0.7779, 0.7015, 0.6853], ["O", 0.4947, 0.6556, 0.9128], ["Al", 0.9921, 0.1971, 0.6317], ["Sr", 0.6218, 0.2558, 0.7911], ["O", 0.2506, 0.6555, 0.7682], ["Sr", 0.8834, 0.4844, 0.8672], ["Sr", 0.787, 0.1728, 0.6911], ["O", 0.6683, 0.3293, 0.9637], ["O", 0.1741, 0.8758, 0.9638], ["Sr", 0.0374, 0.3372, 0.9279], ["O", 0.2675, 0.8858, 0.7365], ["O", 0.8133, 0.4503, 0.9151], ["Al", 0.3305, 0.1374, 0.8195], ["Al", 0.2672, 0.8267, 0.7698], ["O", 0.9327, 0.204, 0.7309], ["Sr", 0.9516, 0.8784, 0.6524], ["Al", 0.5014, 0.343, 0.631], ["Al", 0.1526, 0.4508, 0.8649], ["O", 0.3668, 0.6704, 0.6204], ["O", 0.4698, 0.7018, 0.8078], ["Al", 0.8179, 0.1552, 0.7588], ["O", 0.327, 0.3462, 0.9141], ["O", 0.5032, 0.6746, 0.7509], ["Al", 0.0372, 0.6881, 0.6271], ["O", 0.1497, 0.0188, 0.687], ["O", 0.1146, 0.5412, 0.8912], ["Sr", 0.0914, 0.6966, 0.9291], ["O", 0.8788, 0.6831, 0.6181], ["O", 0.2967, 0.3191, 0.714], ["O", 0.3537, 0.1843, 0.6205], ["O", 0.2851, 0.43, 0.7795], ["Al", 0.4868, 0.6705, 0.9487], ["O", 0.8886, 0.5333, 0.7524], ["O", 0.295, 0.0018, 0.9152], ["O", 0.823, 0.1402, 0.9631], ["Sr", 0.0236, 0.5329, 0.7915], ["Al", 0.6967, 0.8023, 0.684], ["Sr", 0.1612, 0.5191, 0.6545], ["Al", 0.679, 0.8118, 0.7522], ["Sr", 0.5265, 0.5087, 0.7085], ["O", 0.7983, 0.9648, 0.6684], ["Al", 0.8103, 0.983, 0.9505], ["O", 0.0944, 0.2768, 0.8757], ["O", 0.1129, 0.782, 0.7895], ["Sr", 0.7264, 0.6414, 0.913], ["Sr", 0.3676, 0.7717, 0.8811], ["Sr", 0.3276, 0.1351, 0.7342], ["Sr", 0.7804, 0.9852, 0.8681], ["Al", 0.419, 0.4973, 0.8924], ["O", 0.8793, 0.2686, 0.7882], ["O", 0.3393, 0.6705, 0.9606], ["O", 0.5534, 0.9367, 0.8438], ["O", 0.3364, 0.1823, 0.9615], ["Al", 0.1514, 0.8126, 0.8252], ["O", 0.7203, 0.5073, 0.8008], ["O", 0.6301, 0.4268, 0.7437], ["O", 0.9797, 0.484, 0.9611], ["Al", 0.754, 0.5665, 0.7665], ["O", 0.5108, 0.9958, 0.6765], ["O", 0.2127, 0.6009, 0.7014], ["Sr", 0.7748, 0.5062, 0.6598]]}, "structure_after_r2scan": {"lattice_angstrom": [[9.567, 5.524, 0.0], [-9.567, 5.524, 0.0], [0.0, 0.0, 48.372]], "sites_fractional": [["Ga", 0.0037, 0.4995, 0.5798], ["Ga", 0.1717, 0.8385, 0.5784], ["Ga", 0.0046, 0.0087, 0.5818], ["Ga", 0.171, 0.3373, 0.5811], ["Ga", 0.3354, 0.6668, 0.5826], ["Ga", 0.3348, 0.1704, 0.5822], ["Ga", 0.5024, 0.5011, 0.5788], ["Ga", 0.6729, 0.8297, 0.5795], ["Ga", 0.5022, 0.0028, 0.5713], ["Ga", 0.6709, 0.3401, 0.581], ["Ga", 0.8405, 0.6694, 0.5812], ["Ga", 0.8371, 0.1694, 0.5803], ["N", 0.1733, 0.6698, 0.5668], ["N", 0.3368, 0.0066, 0.5662], ["N", 0.172, 0.1709, 0.5671], ["N", 0.3365, 0.5037, 0.5669], ["N", 0.5032, 0.8344, 0.5672], ["N", 0.5012, 0.3337, 0.5668], ["N", 0.6724, 0.6643, 0.5663], ["N", 0.8342, 0.0007, 0.5669], ["N", 0.6704, 0.1717, 0.5671], ["N", 0.8375, 0.5019, 0.5667], ["N", 0.0038, 0.8409, 0.5671], ["N", 0.0025, 0.3341, 0.5664], ["Ga", 0.1677, 0.6663, 0.5267], ["Ga", 0.3313, 0.0014, 0.5254], ["Ga", 0.1672, 0.1673, 0.5271], ["Ga", 0.3329, 0.4999, 0.5268], ["Ga", 0.4998, 0.8303, 0.526], ["Ga", 0.4997, 0.3331, 0.5268], ["Ga", 0.668, 0.6656, 0.5263], ["Ga", 0.8342, 0.0002, 0.5268], ["Ga", 0.6702, 0.1704, 0.5258], ["Ga", 0.8341, 0.5009, 0.5268], ["Ga", 0.9993, 0.8346, 0.5269], ["Ga", 0.0011, 0.334, 0.5266], ["N", 0.0, 0.5, 0.5131], ["N", 0.1667, 0.8333, 0.5131], ["N", 0.0, 0.0, 0.5131], ["N", 0.1667, 0.3333, 0.5131], ["N", 0.3333, 0.6667, 0.5131], ["N", 0.3333, 0.1667, 0.5131], ["N", 0.5, 0.5, 0.5131], ["N", 0.6667, 0.8333, 0.5131], ["N", 0.5, 0.0, 0.5131], ["N", 0.6667, 0.3333, 0.5131], ["N", 0.8333, 0.6667, 0.5131], ["N", 0.8333, 0.1667, 0.5131], ["Ga", 0.0, 0.5, 0.4727], ["Ga", 0.1667, 0.8333, 0.4727], ["Ga", 0.0, 0.0, 0.4727], ["Ga", 0.1667, 0.3333, 0.4727], ["Ga", 0.3333, 0.6667, 0.4727], ["Ga", 0.3333, 0.1667, 0.4727], ["Ga", 0.5, 0.5, 0.4727], ["Ga", 0.6667, 0.8333, 0.4727], ["Ga", 0.5, 0.0, 0.4727], ["Ga", 0.6667, 0.3333, 0.4727], ["Ga", 0.8333, 0.6667, 0.4727], ["Ga", 0.8333, 0.1667, 0.4727], ["N", 0.1667, 0.6667, 0.4594], ["N", 0.3333, 1.0, 0.4594], ["N", 0.1667, 0.1667, 0.4594], ["N", 0.3333, 0.5, 0.4594], ["N", 0.5, 0.8333, 0.4594], ["N", 0.5, 0.3333, 0.4594], ["N", 0.6667, 0.6667, 0.4594], ["N", 0.8333, 1.0, 0.4594], ["N", 0.6667, 0.1667, 0.4594], ["N", 0.8333, 0.5, 0.4594], ["N", 0.0, 0.8333, 0.4594], ["N", 1.0, 0.3333, 0.4594], ["Ga", 0.1667, 0.6667, 0.419], ["Ga", 0.3333, 1.0, 0.419], ["Ga", 0.1667, 0.1667, 0.419], ["Ga", 0.3333, 0.5, 0.419], ["Ga", 0.5, 0.8333, 0.419], ["Ga", 0.5, 0.3333, 0.419], ["Ga", 0.6667, 0.6667, 0.419], ["Ga", 0.8333, 1.0, 0.419], ["Ga", 0.6667, 0.1667, 0.419], ["Ga", 0.8333, 0.5, 0.419], ["Ga", 0.0, 0.8333, 0.419], ["Ga", 1.0, 0.3333, 0.419], ["N", 0.0, 0.5, 0.4057], ["N", 0.1667, 0.8333, 0.4057], ["N", 0.0, 0.0, 0.4057], ["N", 0.1667, 0.3333, 0.4057], ["N", 0.3333, 0.6667, 0.4057], ["N", 0.3333, 0.1667, 0.4057], ["N", 0.5, 0.5, 0.4057], ["N", 0.6667, 0.8333, 0.4057], ["N", 0.5, 0.0, 0.4057], ["N", 0.6667, 0.3333, 0.4057], ["N", 0.8333, 0.6667, 0.4057], ["N", 0.8333, 0.1667, 0.4057], ["Ga", 0.0, 0.5, 0.3653], ["Ga", 0.1667, 0.8333, 0.3653], ["Ga", 0.0, 0.0, 0.3653], ["Ga", 0.1667, 0.3333, 0.3653], ["Ga", 0.3333, 0.6667, 0.3653], ["Ga", 0.3333, 0.1667, 0.3653], ["Ga", 0.5, 0.5, 0.3653], ["Ga", 0.6667, 0.8333, 0.3653], ["Ga", 0.5, 0.0, 0.3653], ["Ga", 0.6667, 0.3333, 0.3653], ["Ga", 0.8333, 0.6667, 0.3653], ["Ga", 0.8333, 0.1667, 0.3653], ["N", 0.1667, 0.6667, 0.352], ["N", 0.3333, 1.0, 0.352], ["N", 0.1667, 0.1667, 0.352], ["N", 0.3333, 0.5, 0.352], ["N", 0.5, 0.8333, 0.352], ["N", 0.5, 0.3333, 0.352], ["N", 0.6667, 0.6667, 0.352], ["N", 0.8333, 1.0, 0.352], ["N", 0.6667, 0.1667, 0.352], ["N", 0.8333, 0.5, 0.352], ["N", 0.0, 0.8333, 0.352], ["N", 1.0, 0.3333, 0.352], ["H", 0.3333, 1.0, 0.331], ["H", 0.1667, 0.1667, 0.331], ["H", 0.3333, 0.5, 0.331], ["H", 0.5, 0.8333, 0.331], ["H", 0.6667, 0.6667, 0.331], ["H", 0.6667, 0.1667, 0.331], ["H", 0.8333, 0.5, 0.331], ["H", 0.0, 0.8333, 0.331], ["H", 1.0, 0.3333, 0.331], ["Ga", 0.9974, 0.4958, 0.9996], ["Ga", 0.1633, 0.8352, 0.0005], ["Ga", 0.9939, 0.9937, 0.9998], ["Ga", 0.1642, 0.3298, 0.0001], ["Ga", 0.3291, 0.6657, 0.9984], ["Ga", 0.3299, 0.1665, 0.0021], ["Ga", 0.498, 0.5004, 0.0012], ["Ga", 0.6623, 0.8302, 0.0012], ["Ga", 0.4967, 0.9994, 0.9999], ["Ga", 0.662, 0.3281, 0.0012], ["Ga", 0.8327, 0.6616, 0.9975], ["Ga", 0.8292, 0.1634, 0.0006], ["N", 0.1638, 0.6658, 0.0121], ["N", 0.3314, 0.0009, 0.0142], ["N", 0.1607, 0.1614, 0.0135], ["N", 0.3301, 0.4996, 0.0134], ["N", 0.4961, 0.8317, 0.0129], ["N", 0.4972, 0.3338, 0.0137], ["N", 0.6673, 0.665, 0.0124], ["N", 0.8282, 0.9959, 0.0139], ["N", 0.6635, 0.1629, 0.014], ["N", 0.8316, 0.4969, 0.0134], ["N", 0.9938, 0.8279, 0.0131], ["N", 0.9983, 0.3302, 0.0129], ["Ga", 0.1665, 0.6665, 0.053], ["Ga", 0.3334, 0.0, 0.0541], ["Ga", 0.1654, 0.1658, 0.0538], ["Ga", 0.3326, 0.5003, 0.0535], ["Ga", 0.4992, 0.8332, 0.0534], ["Ga", 0.5, 0.3336, 0.054], ["Ga", 0.6679, 0.6666, 0.0533], ["Ga", 0.8329, 0.9996, 0.0538], ["Ga", 0.6663, 0.1659, 0.0538], ["Ga", 0.8336, 0.5004, 0.0534], ["Ga", 0.9986, 0.8322, 0.0533], ["Ga", 0.9999, 0.3331, 0.0534], ["N", 0.0, 0.5, 0.0669], ["N", 0.1667, 0.8333, 0.0669], ["N", 0.0, 0.0, 0.0669], ["N", 0.1667, 0.3333, 0.0669], ["N", 0.3333, 0.6667, 0.0669], ["N", 0.3333, 0.1667, 0.0669], ["N", 0.5, 0.5, 0.0669], ["N", 0.6667, 0.8333, 0.0669], ["N", 0.5, 0.0, 0.0669], ["N", 0.6667, 0.3333, 0.0669], ["N", 0.8333, 0.6667, 0.0669], ["N", 0.8333, 0.1667, 0.0669], ["Ga", 0.0, 0.5, 0.1074], ["Ga", 0.1667, 0.8333, 0.1074], ["Ga", 0.0, 0.0, 0.1074], ["Ga", 0.1667, 0.3333, 0.1074], ["Ga", 0.3333, 0.6667, 0.1074], ["Ga", 0.3333, 0.1667, 0.1074], ["Ga", 0.5, 0.5, 0.1074], ["Ga", 0.6667, 0.8333, 0.1074], ["Ga", 0.5, 0.0, 0.1074], ["Ga", 0.6667, 0.3333, 0.1074], ["Ga", 0.8333, 0.6667, 0.1074], ["Ga", 0.8333, 0.1667, 0.1074], ["N", 0.1667, 0.6667, 0.1206], ["N", 0.3333, 1.0, 0.1206], ["N", 0.1667, 0.1667, 0.1206], ["N", 0.3333, 0.5, 0.1206], ["N", 0.5, 0.8333, 0.1206], ["N", 0.5, 0.3333, 0.1206], ["N", 0.6667, 0.6667, 0.1206], ["N", 0.8333, 1.0, 0.1206], ["N", 0.6667, 0.1667, 0.1206], ["N", 0.8333, 0.5, 0.1206], ["N", 0.0, 0.8333, 0.1206], ["N", 1.0, 0.3333, 0.1206], ["Ga", 0.1667, 0.6667, 0.1611], ["Ga", 0.3333, 1.0, 0.1611], ["Ga", 0.1667, 0.1667, 0.1611], ["Ga", 0.3333, 0.5, 0.1611], ["Ga", 0.5, 0.8333, 0.1611], ["Ga", 0.5, 0.3333, 0.1611], ["Ga", 0.6667, 0.6667, 0.1611], ["Ga", 0.8333, 1.0, 0.1611], ["Ga", 0.6667, 0.1667, 0.1611], ["Ga", 0.8333, 0.5, 0.1611], ["Ga", 0.0, 0.8333, 0.1611], ["Ga", 1.0, 0.3333, 0.1611], ["N", 0.0, 0.5, 0.1743], ["N", 0.1667, 0.8333, 0.1743], ["N", 0.0, 0.0, 0.1743], ["N", 0.1667, 0.3333, 0.1743], ["N", 0.3333, 0.6667, 0.1743], ["N", 0.3333, 0.1667, 0.1743], ["N", 0.5, 0.5, 0.1743], ["N", 0.6667, 0.8333, 0.1743], ["N", 0.5, 0.0, 0.1743], ["N", 0.6667, 0.3333, 0.1743], ["N", 0.8333, 0.6667, 0.1743], ["N", 0.8333, 0.1667, 0.1743], ["Ga", 0.0, 0.5, 0.2148], ["Ga", 0.1667, 0.8333, 0.2148], ["Ga", 0.0, 0.0, 0.2148], ["Ga", 0.1667, 0.3333, 0.2148], ["Ga", 0.3333, 0.6667, 0.2148], ["Ga", 0.3333, 0.1667, 0.2148], ["Ga", 0.5, 0.5, 0.2148], ["Ga", 0.6667, 0.8333, 0.2148], ["Ga", 0.5, 0.0, 0.2148], ["Ga", 0.6667, 0.3333, 0.2148], ["Ga", 0.8333, 0.6667, 0.2148], ["Ga", 0.8333, 0.1667, 0.2148], ["N", 0.1667, 0.6667, 0.228], ["N", 0.3333, 1.0, 0.228], ["N", 0.1667, 0.1667, 0.228], ["N", 0.3333, 0.5, 0.228], ["N", 0.5, 0.8333, 0.228], ["N", 0.5, 0.3333, 0.228], ["N", 0.6667, 0.6667, 0.228], ["N", 0.8333, 1.0, 0.228], ["N", 0.6667, 0.1667, 0.228], ["N", 0.8333, 0.5, 0.228], ["N", 0.0, 0.8333, 0.228], ["N", 1.0, 0.3333, 0.228], ["H", 0.3333, 1.0, 0.2491], ["H", 0.1667, 0.1667, 0.2491], ["H", 0.3333, 0.5, 0.2491], ["H", 0.5, 0.8333, 0.2491], ["H", 0.6667, 0.6667, 0.2491], ["H", 0.6667, 0.1667, 0.2491], ["H", 0.8333, 0.5, 0.2491], ["H", 0.0, 0.8333, 0.2491], ["H", 1.0, 0.3333, 0.2491], ["Al", 0.3385, 0.3363, 0.9499], ["Al", 0.251, 0.2509, 0.787], ["O", 0.8045, 0.7356, 0.7605], ["O", 0.8293, 0.3997, 0.6995], ["O", 0.5545, 0.4623, 0.8789], ["O", 0.8357, 0.1692, 0.6181], ["O", 0.3439, 0.5329, 0.8658], ["O", 0.2472, 0.2248, 0.8265], ["Sr", 0.9661, 0.9211, 0.7958], ["O", 0.7663, 0.2178, 0.8437], ["Al", 0.9113, 0.2402, 0.8244], ["Al", 0.5922, 0.094, 0.8516], ["O", 0.0505, 0.9985, 0.8684], ["Sr", 0.6581, 0.1523, 0.9308], ["O", 0.7084, 0.2018, 0.7457], ["O", 0.4247, 0.9207, 0.7894], ["Sr", 0.631, 0.9707, 0.639], ["O", 0.0443, 0.4096, 0.8363], ["O", 0.4975, 0.4936, 0.618], ["O", 0.8389, 0.0215, 0.9155], ["Sr", 0.2438, 0.2383, 0.6684], ["Al", 0.4445, 0.8249, 0.8161], ["O", 0.9549, 0.9733, 0.9629], ["O", 0.5604, 0.0758, 0.8865], ["O", 0.195, 0.9686, 0.825], ["O", 0.0246, 0.2491, 0.6665], ["O", 0.0081, 0.7132, 0.845], ["Sr", 0.3005, 0.9585, 0.6593], ["O", 0.1267, 0.1093, 0.7673], ["O", 0.6528, 0.8196, 0.9608], ["O", 0.0189, 0.5251, 0.6171], ["Al", 0.7696, 0.3752, 0.733], ["O", 0.6552, 0.792, 0.6164], ["O", 0.7711, 0.9652, 0.7688], ["O", 0.2844, 0.756, 0.8356], ["O", 0.8319, 0.6271, 0.9597], ["Sr", 0.1673, 0.3982, 0.7306], ["Al", 0.9627, 0.812, 0.8667], ["O", 0.6545, 0.3476, 0.6183], ["O", 0.1823, 0.8415, 0.6159], ["Sr", 0.9801, 0.0048, 0.7228], ["Sr", 0.4297, 0.7973, 0.7124], ["O", 0.0089, 0.0487, 0.6188], ["O", 0.785, 0.7591, 0.8608], ["O", 0.3899, 0.209, 0.7862], ["O", 0.6914, 0.8507, 0.7176], ["Sr", 0.5939, 0.5755, 0.8327], ["O", 0.9757, 0.7655, 0.901], ["O", 0.4878, 0.1593, 0.8371], ["Al", 0.3295, 0.0169, 0.9508], ["O", 0.152, 0.3361, 0.6183], ["O", 0.5112, 0.3626, 0.6662], ["O", 0.4765, 0.0128, 0.9625], ["Al", 0.5109, 0.6506, 0.6324], ["O", 0.0564, 0.6958, 0.6627], ["Sr", 0.0553, 0.6697, 0.7122], ["Sr", 0.0767, 0.004, 0.9195], ["O", 0.4801, 0.5043, 0.9619], ["Sr", 0.4242, 0.2019, 0.8852], ["Al", 0.101, 0.1539, 0.8501], ["Al", 0.3898, 0.5993, 0.777], ["O", 0.1829, 0.3217, 0.9623], ["O", 0.53, 0.6863, 0.6683], ["Al", 0.8191, 0.466, 0.9505], ["O", 0.9524, 0.1075, 0.8293], ["O", 0.7797, 0.6939, 0.6851], ["O", 0.5016, 0.6504, 0.9127], ["Al", 0.9948, 0.1935, 0.6319], ["Sr", 0.6323, 0.2566, 0.7911], ["O", 0.2682, 0.6488, 0.7657], ["Sr", 0.8931, 0.4796, 0.867], ["Sr", 0.7948, 0.1607, 0.6928], ["O", 0.6696, 0.3255, 0.9637], ["O", 0.1765, 0.8724, 0.9635], ["Sr", 0.033, 0.323, 0.9268], ["O", 0.2696, 0.8743, 0.7361], ["O", 0.8128, 0.4376, 0.915], ["Al", 0.3377, 0.1255, 0.8186], ["Al", 0.2748, 0.8147, 0.7691], ["O", 0.9403, 0.1905, 0.7325], ["Sr", 0.9552, 0.8751, 0.6531], ["Al", 0.5026, 0.3403, 0.6309], ["Al", 0.1594, 0.4424, 0.8652], ["O", 0.3669, 0.6671, 0.6203], ["O", 0.4768, 0.689, 0.8072], ["Al", 0.822, 0.1418, 0.7599], ["O", 0.3319, 0.341, 0.9142], ["O", 0.5166, 0.6535, 0.7512], ["Al", 0.0398, 0.6847, 0.6273], ["O", 0.1509, 0.0097, 0.6884], ["O", 0.1168, 0.5282, 0.8916], ["Sr", 0.1038, 0.6883, 0.9294], ["O", 0.8821, 0.6811, 0.6184], ["O", 0.3058, 0.3094, 0.7146], ["O", 0.3554, 0.1817, 0.6204], ["O", 0.2808, 0.4165, 0.7797], ["Al", 0.4909, 0.667, 0.9485], ["O", 0.8988, 0.5195, 0.7536], ["O", 0.3009, 0.0075, 0.9158], ["O", 0.8195, 0.1359, 0.9629], ["Sr", 0.0474, 0.5149, 0.7901], ["Al", 0.6979, 0.7942, 0.684], ["Sr", 0.1628, 0.5134, 0.6544], ["Al", 0.6874, 0.7992, 0.7521], ["Sr", 0.5363, 0.4987, 0.7092], ["O", 0.7974, 0.9563, 0.6682], ["Al", 0.8116, 0.9814, 0.9502], ["O", 0.1027, 0.2682, 0.8757], ["O", 0.1203, 0.7602, 0.7893], ["Sr", 0.7325, 0.6335, 0.9117], ["Sr", 0.3844, 0.7735, 0.8804], ["Sr", 0.3326, 0.1232, 0.7345], ["Sr", 0.7869, 0.9745, 0.8679], ["Al", 0.4241, 0.4908, 0.8925], ["O", 0.8775, 0.253, 0.7897], ["O", 0.3444, 0.6704, 0.9603], ["O", 0.5647, 0.9266, 0.8424], ["O", 0.3363, 0.18, 0.9624], ["Al", 0.1593, 0.7988, 0.8246], ["O", 0.7253, 0.5058, 0.801], ["O", 0.6423, 0.4201, 0.7444], ["O", 0.9813, 0.4804, 0.9612], ["Al", 0.7681, 0.5615, 0.7668], ["O", 0.5103, 0.9847, 0.6775], ["O", 0.2149, 0.5907, 0.7012], ["Sr", 0.7789, 0.4968, 0.66]]}, "definitions": "The barrier for holes is the channel's valence edge less the insulator's, and that for electrons is the insulator's conduction edge less the channel's. By our own rule, the glass's valence edge passes over one filled level for every 20 anions, which in oxides usually puts it 0.2 to 0.7 eV under the highest, and with nitrogen can put it further. Its conduction edge passes over up to as many empty levels that are spread over fewer than ten atoms.", "run_times": ["r²SCAN and HSE06 on the channel's crystal (4 atoms): 11 s on 16 vCPUs (Intel Xeon).", "melt, quench and vibrations of the glass with PET-MAD, 6 runs (108 atoms): 1,453 to 2,055 s each on 4 vCPUs (AMD EPYC).", "r²SCAN relaxation of the glass in the DFT code, 6 runs (108 atoms): 130 to 742 s each on 16 vCPUs (AMD EPYC).", "levels of the glass in the DFT code, once with HSE06 and twice with dielectric-dependent PBE0, 6 runs (108 atoms): 203 to 327 s each on 16 vCPUs (AMD EPYC).", "melt and quench of the insulator on the channel with PET-MAD, 10 runs (294 atoms): 889 to 1,935 s each on 16 vCPUs (AMD EPYC, Intel Xeon).", "r²SCAN relaxation of the stack in the DFT code, 10 runs (384 atoms): 499 to 1,219 s each on 16 vCPUs (AMD EPYC, Intel Xeon)."]}